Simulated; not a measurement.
{"formula": "Ba2Ta6O15(TeO3)2", "space_group": "C2/m", "property": "Seebeck coefficient against doping and temperature", "of": {"carriers": "electrons"}, "method": {"name": "Boltzmann equation at a constant relaxation time, on r²SCAN's bands with spin–orbit coupling", "program": "The DFT code and BoltzTraP2 26.3.1", "known_error": "In our only tests with gaps over 1 eV in r²SCAN, on three oxides and TiCoSb, whose gaps reach 2.2 eV, it fell short of all 14 measured coefficients, typically by a third. Our checks add no k-points between the lines that a note describes, so a value can occasionally be off by several times what they show, above all where many bands cross near an edge, as in a supercell."}, "notes": ["Each mass is that of one parabolic band with as many electrons and the same conductivity or Seebeck coefficient.", "While one sign of carrier conducts, the coefficient depends on how the relaxation time changes with energy, and not on its length. The second set of values has scattering in proportion to the density of states, which in doped crystals missed measurements by more, nearly always falling short, and sometimes had the wrong sign.", "Doping only moves the Fermi level in the static crystal's bands, which is crude at 10²¹ per cm³. Phonon drag and polarons are left out, and whether the crystal can be so doped or so heated isn't calculated.", "The remaining notes are on the crystal's structure and ground state.", "In a wide-gap oxide of Ti, V, Nb, Ta, Mo or W, the gap in r²SCAN is typically 0 to 15% below the measured edge of absorption, by our tests."], "caution": "Some of these results are doubtful; see the notes after them.", "values": {"net_doping_per_cm3": [1e+18, 1e+19, 1e+20, 1e+21], "seebeck_coefficient_microvolt_per_K": {"300 K": [-563, -368, -203, -89], "600 K": [-702, -504, -312, -139], "900 K": [-755, -556, -360, -170]}, "seebeck_coefficient_with_scattering_by_density_of_states_microvolt_per_K": {"300 K": [-462, -267, -100, -60], "600 K": [-597, -400, -216, -102], "900 K": [-683, -485, -294, -142]}, "seebeck_coefficient_by_axis_microvolt_per_K": {"best conducting": {"300 K": [-621, -426, -251, -95], "600 K": [-728, -529, -332, -137], "900 K": [-760, -561, -362, -162]}, "second": {"300 K": [-514, -318, -144, -74], "600 K": [-658, -461, -276, -161], "900 K": [-757, -559, -367, -206]}, "third": {"300 K": [-508, -312, -138, -31], "600 K": [-617, -419, -228, -69], "900 K": [-673, -474, -279, -98]}}, "conductivity_over_relaxation_time_1e18_per_ohm_m_s": {"300 K": [0.022, 0.22, 2.1, 19], "600 K": [0.02, 0.2, 1.9, 18], "900 K": [0.018, 0.18, 1.8, 17]}, "conductivity_over_relaxation_time_by_axis_1e18_per_ohm_m_s": {"best conducting": {"300 K": [0.031, 0.31, 3.5, 46], "600 K": [0.04, 0.4, 4.1, 43], "900 K": [0.04, 0.4, 4.0, 39]}, "second": {"300 K": [0.027, 0.27, 2.1, 8.8], "600 K": [0.015, 0.15, 1.4, 10], "900 K": [0.013, 0.13, 1.3, 12]}, "third": {"300 K": [0.0088, 0.085, 0.66, 2.4], "600 K": [0.0043, 0.042, 0.38, 2.0], "900 K": [0.0027, 0.027, 0.25, 1.6]}}, "fermi_level_above_the_conduction_band_bottom_eV": {"300 K": [-0.1, -0.03, 0.04, 0.16], "600 K": [-0.27, -0.15, -0.02, 0.14], "900 K": [-0.47, -0.29, -0.1, 0.11]}, "conductivity_mass_in_electron_masses": {"300 K": [1.3, 1.3, 1.3, 1.5], "600 K": [1.4, 1.4, 1.4, 1.5], "900 K": [1.5, 1.5, 1.5, 1.6]}, "seebeck_mass_in_electron_masses": {"300 K": [1.7, 1.8, 2.1, 3.2], "600 K": [2.5, 2.5, 2.6, 2.7], "900 K": [2.5, 2.5, 2.5, 2.5]}, "highest_power_factor_over_relaxation_time_1e10_W_per_m_K2_s": {"300 K": 16, "600 K": 36, "900 K": 51}, "doping_at_that_power_factor_per_cm3": {"300 K": 8e+20, "600 K": 9e+20, "900 K": 1e+21}, "seebeck_coefficient_at_that_power_factor_microvolt_per_K": {"300 K": -104, "600 K": -150, "900 K": -170}, "gap_of_these_bands_eV": 3.31}, "structure": {"cell": {"a": 16.751, "b": 5.694, "c": 9.613, "beta": 96.77}, "sites": [["Ba", "4i", 0.1372, 0, 0.5283], ["Ta", "4i", 0.0996, 0, 0.9192], ["Ta", "4i", 0.3236, 0, 0.8264], ["Ta", "4i", 0.4793, 0, 0.3355], ["Te", "4i", 0.2748, 0, 0.2481], ["O", "2a", 0, 0, 0], ["O", "4h", 0, 0.2791, 0.5], ["O", "4i", 0.2093, 0, 0.8479], ["O", "4i", 0.358, 0, 0.3975], ["O", "4i", 0.4181, 0, 0.721], ["O", "8j", 0.066, 0.2412, 0.7792], ["O", "8j", 0.1454, 0.2487, 0.0536], ["O", "8j", 0.218, 0.2404, 0.3307]], "relaxed_in": "r²SCAN", "starting_structure": "a measured one from the Crystallography Open Database"}, "ground_state": {"method": "r²SCAN", "program": "dft", "energy_above_hull_meV_per_atom": 0, "magnetic_order": "none"}, "notes_on_the_results": {"notes": ["The bands have a gap of 3.31 eV, against a gap of 3.41 eV without spin–orbit coupling.", "Within 0.3 eV of their bottom, the conduction bands have minima at the zone-boundary point k = (0, 0, 0.5) (one valley), at the zone-boundary point k = (1, 0, −0.5) (one valley, 0.14 eV higher) and at the zone-boundary point k = (0, 0, 0.5) (one valley, 0.16 eV higher). Here k is in the reciprocal axes of the conventional cell. Valleys with a barrier of under 15 meV between them count as one. Where two bands cross, the interpolation can make the crossing look like a valley.", "The sums count the calculated bands' states within 1.2 eV of the band edges, with BoltzTraP2's limit on the Fermi function's argument (fd._FD_XMAX) set to 60. For the second set, our script finds the mean squared velocity at each energy in bins of 0.005 meV, on up to eight randomly shifted k-meshes.", "BoltzTraP2 interpolated the bands from 2,143 k-points that symmetry leaves distinct, and misses further points near the edges by about 1 meV. The crystal's lattice planes lie up to 9.5 Å apart, so each k-point near a band edge was put on a line of 16 across the zone, at right angles to those planes. As a check, the sums were repeated with lines of half as many, and with a Fourier series that is smoother from one line to the next, each time with other random shifts. That changes the given tables of Seebeck coefficients and conductivities by 1% or less, with a coefficient's size taken as at least 86 μV/K and at most 500.", "The values without an axis are for grains of all orientations side by side. In so low a symmetry the axes are the conductivity's principal ones, which are found anew at each doping and temperature. It can conduct under 5% as well along the third as it does at best, so the coefficient there is of little use.", "The highest power factor is sought among the dopings of 10¹⁷ to 10²¹ per cm³ that give the coefficient the carriers' own sign, and leave the Fermi level within 0.5 eV of the gap. At 900 K it is still rising at one of those limits."]}, "run_times": {"this_property": ["r²SCAN+SOC single point with band energies, 4 runs (31 atoms, 24 k-points): from 44 s (bands at 33 k-points) to 2.0 min (bands at 93 k-points) on 16 vCPUs (AMD EPYC), summing to 5.8 min.", "r²SCAN+SOC single point with band energies, 12 runs (31 atoms, 24 k-points): from 3.5 min (bands at 157 k-points) to 14 min (bands at 156 k-points) on 16 vCPUs (Intel Xeon), summing to 1.7 h.", "BoltzTraP2, band interpolation and Boltzmann transport, 3 runs (31 atoms, 24 bands): from 30 s (1,083 irreducible k-points) to 49 s (2,143 irreducible k-points) on 4 vCPUs (AMD EPYC), summing to 2.1 min.", "BoltzTraP2, band interpolation and search for valleys (31 atoms, 24 bands, 275 irreducible k-points): 3 s on 4 vCPUs (AMD EPYC).", "Together these used 29 vCPU-hours."]}}